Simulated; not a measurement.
{"material": "amorphous SiO₂/largely crystalline HfO₂ with an oxide layer of 50% Ba and 50% Th", "family": "dipole layers between amorphous silica and largely crystalline hafnia", "design": {"dopant": "Ba", "codopant": "Th", "share": 50}, "added_cations_1e14_per_cm2": {"Ba": 3.63, "Th": 3.63}, "method": "Learned potentials made this structure. NEP89 quenched the two films, and PET-MAD relaxed them, and then, with every mass set to 25 u, melted the middle of the stack at 5000 K, held it at 3200 K for 4.5 ps, cooled it to 1400 K in 9 ps and then to 100 K, and relaxed it. r²SCAN at 500 eV (PAW, Γ point, dipole correction) then relaxed it for up to 12 steps, towards 0.12 eV/Å. Atoms tagged 0 stayed where the potentials put them, and those tagged 2 moved as one body. The undoped stacks' and crystalline oxides' values were calculated beforehand in the DFT code, with the same PAW files. A threshold shift is the vacuum step of a blank, which is the same stack with a layer of HfO₂, less this stack's.", "check_against_measurements": "This method missed its check: for six elements, differences between mean shifts were 0.32 V off, where 0.25 was allowed and predicting no change gives 0.44. That supports a large change's direction, and not its size. The other quantities are unchecked. No measured shift was compared for Ba. No measured shift was compared for Th.", "limits": "There is no silicon channel, gate metal or fixed charge, and the layer was put at the interface by hand. The potentials have no explicit long-range electrostatics. PET-MAD's energies favour large dipoles more than r²SCAN's do, so it probably exaggerates differences between layers. The slab's free faces can set its gap. The melt's height is fixed by an assumed volume for each oxide, which the added thickness mostly repeats.", "note": "This is one small glass. Its step scatters from glass to glass by 0.6 to 1.2 V, depending on the layer, so only the mean of many is a prediction. A state's shares are as the DFT code divides it among the atoms, and another division would give other shares.", "zero_of_the_shifts": "The blank only adds HfO₂ to HfO₂, which should shift nothing, yet its vacuum step lies 0.26 ± 0.05 V from that of the stack with no layer, for an unknown cause. So the zero of these shifts is unsure by about that much, and those from the blank were mostly more negative than the measured ones.", "threshold_shift_of_all_cells_V": {"mean": -1.018, "standard_error": 0.074, "cells": 128, "mean_from_the_stack_with_no_layer": -0.753}, "r2SCAN": {"vacuum_step_hafnia_less_silica_eV": -0.116, "slab_gap_eV": 3.617, "highest_filled_state_shares": {"O": 0.93, "Si": 0.0, "Hf": 0.03, "Th": 0.03, "Ba": 0.01}, "lowest_empty_state_shares": {"O": 0.54, "Si": 0.11, "Hf": 0.03, "Th": 0.25, "Ba": 0.07}, "threshold_shift_V": -1.433, "largest_force_left_eV_per_angstrom": 0.911, "dopants": {"Ba": {"effective_coordination_number": 5.44, "oxygen_bond_angstrom": 2.692, "share_of_its_oxygens_on_Si": 0.4, "share_of_its_oxygens_on_Hf": 0.5}, "Th": {"effective_coordination_number": 5.14, "oxygen_bond_angstrom": 2.291, "share_of_its_oxygens_on_Si": 0.5, "share_of_its_oxygens_on_Hf": 0.5}}, "Si_O_Si_bridges": 42, "oxygens_on_one_Si": 12, "O_O_bonds": 0}, "structure_from_the_learned_potentials": {"cell_angstrom": [10.5, 10.5, 30.0], "elements": "O O Si O O O O O O O Si O O O Si Si O O Si Si O O Si Si O O Si O Si Si O Si Si Si Si Si O Si Si O Si O Si O O O O O Si O O O O O O Si O O O O O O O Si O O Si O O O O O Hf O O Hf O O O O O Hf Hf Hf O Hf O O O O Hf O O O Hf O O Hf Hf O O O O O O O Hf O O O Hf Hf Hf O O O O O O O O Hf O O O Hf Hf Hf O Hf O Hf O O Hf O O O O Hf Hf Hf O O O O Th O Th O Ba O Th O O O Th O Ba Ba O O O Ba", "tags": "01011101001011010000100101111100011100000000010100001111011111011111100021121221221111222221221111221121121221112112212122112112122221121122122111111111111111111111", "positions_angstrom": [[8.918, 8.432, 8.516], [3.269, 2.142, 11.926], [9.775, 1.052, 7.282], [7.709, 9.979, 10.333], [7.127, 2.19, 19.592], [5.47, 0.518, 11.287], [4.837, 8.443, 8.114], [1.774, 4.182, 13.48], [6.283, 1.078, 8.73], [0.777, 1.049, 6.695], [6.131, 8.131, 13.3], [5.702, 6.305, 5.685], [9.998, 8.875, 11.021], [4.718, 6.415, 10.045], [7.134, 6.383, 6.558], [2.191, 1.046, 12.361], [3.78, 4.45, 5.43], [2.109, 9.531, 5.57], [1.842, 8.138, 6.411], [5.511, 2.351, 8.084], [6.882, 9.507, 13.681], [2.535, 3.349, 7.384], [4.111, 5.93, 6.081], [8.443, 3.456, 10.569], [6.579, 3.515, 7.861], [3.099, 10.162, 12.474], [0.303, 1.621, 10.128], [7.936, 4.659, 11.543], [5.475, 8.049, 16.122], [8.729, 8.649, 10.101], [4.159, 5.885, 7.705], [8.142, 3.76, 7.583], [2.794, 3.078, 8.953], [1.146, 3.018, 14.446], [3.36, 5.697, 10.688], [3.061, 5.197, 13.634], [8.94, 2.442, 6.983], [2.239, 0.499, 6.268], [9.228, 8.556, 6.925], [8.087, 7.658, 6.156], [5.133, 6.892, 8.548], [8.111, 5.044, 6.558], [3.501, 2.99, 6.12], [4.367, 2.756, 9.153], [4.866, 2.257, 6.61], [0.905, 0.748, 11.367], [2.849, 6.98, 5.762], [9.554, 6.358, 12.682], [3.508, 9.333, 8.443], [3.264, 0.193, 7.549], [6.653, 6.576, 8.1], [2.259, 8.384, 7.98], [8.016, 7.245, 10.566], [2.491, 6.64, 13.958], [3.895, 5.061, 12.165], [4.342, 9.788, 11.463], [0.204, 7.961, 6.468], [2.71, 4.471, 9.824], [7.341, 2.22, 10.794], [6.984, 6.782, 12.859], [5.079, 8.498, 12.064], [1.519, 1.511, 13.767], [8.663, 4.085, 9.094], [6.744, 0.758, 10.252], [3.612, 9.66, 10.017], [9.859, 2.709, 10.914], [8.179, 6.3, 11.867], [1.648, 2.11, 9.431], [2.261, 6.805, 10.987], [9.102, 10.183, 6.673], [2.8, 1.732, 5.337], [9.939, 0.973, 8.902], [10.312, 8.039, 24.236], [3.702, 5.109, 18.723], [0.665, 1.321, 17.489], [6.812, 2.791, 24.238], [5.649, 2.122, 17.132], [1.565, 4.084, 24.61], [3.312, 1.315, 22.849], [4.05, 7.84, 19.723], [10.31, 9.29, 22.652], [3.312, 2.789, 24.236], [3.912, 3.06, 16.331], [10.21, 9.088, 20.37], [1.373, 0.098, 20.876], [9.029, 8.628, 17.272], [8.562, 1.645, 24.663], [3.312, 6.566, 22.851], [6.813, 6.565, 22.85], [8.56, 9.334, 24.61], [8.562, 5.453, 23.138], [8.518, 10.168, 21.053], [10.313, 6.568, 22.847], [1.561, 1.643, 24.661], [1.651, 1.394, 19.157], [0.281, 8.414, 16.589], [4.836, 2.815, 20.439], [0.11, 3.973, 20.564], [3.312, 8.04, 24.238], [5.061, 1.643, 24.662], [10.152, 2.178, 19.811], [4.187, 4.422, 14.603], [10.311, 1.317, 22.85], [8.644, 3.857, 17.401], [8.645, 6.607, 16.892], [5.062, 6.893, 24.662], [8.692, 5.607, 18.572], [6.811, 9.289, 22.654], [10.311, 4.04, 22.656], [6.838, 2.128, 13.979], [6.764, 9.493, 20.362], [5.076, 1.386, 19.011], [6.813, 8.038, 24.237], [1.648, 5.308, 21.066], [0.065, 4.951, 18.865], [5.058, 4.084, 24.611], [8.558, 4.085, 24.612], [5.134, 5.34, 21.013], [6.812, 1.316, 22.851], [6.736, 5.001, 18.912], [8.564, 6.893, 24.663], [5.062, 0.203, 23.138], [9.462, 7.567, 19.186], [1.931, 2.898, 20.422], [3.312, 4.04, 22.653], [3.371, 4.275, 20.483], [6.704, 3.842, 20.546], [1.56, 0.204, 23.135], [6.799, 7.669, 19.724], [5.062, 5.454, 23.138], [5.061, 9.334, 24.611], [8.56, 0.204, 23.138], [6.811, 4.038, 22.655], [2.002, 3.102, 15.814], [3.1, 9.29, 20.544], [1.56, 9.334, 24.609], [9.636, 10.03, 18.713], [8.615, 4.79, 20.815], [3.312, 9.288, 22.653], [10.312, 2.789, 24.238], [5.283, 6.472, 19.064], [1.561, 5.454, 23.138], [1.56, 6.893, 24.663], [6.436, 10.398, 18.578], [4.299, 1.743, 14.864], [10.066, 3.005, 14.538], [0.921, 7.744, 12.56], [6.982, 8.623, 16.391], [6.355, 0.361, 15.734], [8.558, 0.192, 16.228], [8.421, 4.857, 15.046], [3.292, 0.092, 19.019], [5.111, 2.781, 12.994], [1.474, 8.172, 20.179], [3.31, 2.344, 18.108], [5.37, 7.49, 14.582], [8.923, 1.744, 17.996], [5.051, 10.436, 20.955], [1.707, 6.74, 18.092], [9.231, 0.574, 13.409], [0.557, 9.374, 13.79], [5.02, 6.894, 17.12], [4.583, 9.425, 16.122], [1.961, 10.158, 15.825]]}, "structure_after_r2SCAN": {"cell_angstrom": [10.5, 10.5, 30.0], "elements": "O O Si O O O O O O O Si O O O Si Si O O Si Si O O Si Si O O Si O Si Si O Si Si Si Si Si O Si Si O Si O Si O O O O O Si O O O O O O Si O O O O O O O Si O O Si O O O O O Hf O O Hf O O O O O Hf Hf Hf O Hf O O O O Hf O O O Hf O O Hf Hf O O O O O O O Hf O O O Hf Hf Hf O O O O O O O O Hf O O O Hf Hf Hf O Hf O Hf O O Hf O O O O Hf Hf Hf O O O O Th O Th O Ba O Th O O O Th O Ba Ba O O O Ba", "tags": "01011101001011010000100101111100011100000000010100001111011111011111100021121221221111222221221111221121121221112112212122112112122221121122122111111111111111111111", "positions_angstrom": [[8.918, 8.432, 8.516], [3.222, 2.093, 11.84], [9.775, 1.052, 7.282], [7.693, 9.953, 10.305], [7.055, 1.749, 19.168], [5.46, 0.488, 11.242], [4.837, 8.443, 8.114], [1.752, 4.099, 13.439], [6.283, 1.078, 8.73], [0.777, 1.049, 6.695], [5.981, 8.004, 13.125], [5.702, 6.305, 5.685], [9.954, 8.826, 11.022], [4.719, 6.36, 10.026], [7.134, 6.383, 6.558], [2.176, 1.0, 12.336], [3.78, 4.45, 5.43], [2.109, 9.531, 5.57], [1.842, 8.138, 6.411], [5.511, 2.351, 8.084], [6.724, 9.386, 13.498], [2.535, 3.349, 7.384], [4.111, 5.93, 6.081], [8.46, 3.422, 10.554], [6.579, 3.515, 7.861], [3.126, 10.143, 12.476], [0.329, 1.618, 10.111], [7.882, 4.611, 11.498], [5.278, 7.86, 15.871], [8.693, 8.621, 10.094], [4.159, 5.885, 7.705], [8.142, 3.76, 7.583], [2.794, 3.078, 8.953], [1.107, 2.948, 14.412], [3.345, 5.688, 10.694], [3.011, 5.14, 13.659], [8.94, 2.442, 6.983], [2.239, 0.499, 6.268], [9.228, 8.556, 6.925], [8.087, 7.658, 6.156], [5.133, 6.892, 8.548], [8.111, 5.044, 6.558], [3.501, 2.99, 6.12], [4.367, 2.756, 9.153], [4.866, 2.257, 6.61], [0.901, 0.7, 11.322], [2.849, 6.98, 5.762], [9.479, 6.296, 12.605], [3.508, 9.333, 8.443], [3.264, 0.193, 7.549], [6.653, 6.576, 8.1], [2.259, 8.384, 7.98], [7.952, 7.222, 10.516], [2.354, 6.535, 14.044], [3.836, 5.068, 12.178], [4.314, 9.785, 11.412], [0.204, 7.961, 6.468], [2.681, 4.465, 9.825], [7.387, 2.174, 10.758], [6.894, 6.682, 12.77], [5.003, 8.414, 11.851], [1.508, 1.461, 13.739], [8.663, 4.085, 9.094], [6.742, 0.741, 10.244], [3.55, 9.707, 9.991], [9.893, 2.716, 10.895], [8.107, 6.252, 11.796], [1.666, 2.063, 9.376], [2.268, 6.832, 10.958], [9.102, 10.183, 6.673], [2.8, 1.732, 5.337], [9.939, 0.973, 8.902], [10.163, 7.548, 23.759], [3.627, 4.619, 18.078], [0.586, 1.319, 17.06], [6.663, 2.3, 23.762], [5.385, 1.758, 16.985], [1.416, 3.593, 24.134], [3.163, 0.825, 22.372], [4.547, 7.617, 19.741], [10.162, 8.8, 22.176], [3.163, 2.299, 23.76], [3.782, 3.008, 16.494], [10.209, 8.709, 19.911], [1.284, -0.402, 20.525], [8.933, 8.39, 16.854], [8.413, 1.154, 24.186], [3.163, 6.076, 22.374], [6.664, 6.075, 22.374], [8.412, 8.843, 24.134], [8.414, 4.963, 22.661], [8.32, 9.512, 20.487], [10.164, 6.077, 22.37], [1.412, 1.152, 24.184], [1.334, 0.953, 18.829], [0.098, 8.11, 16.016], [4.771, 2.28, 20.191], [-0.063, 3.661, 20.12], [3.163, 7.549, 23.761], [4.913, 1.153, 24.185], [9.945, 1.858, 19.425], [4.139, 4.384, 14.621], [10.163, 0.826, 22.373], [8.43, 3.663, 17.033], [8.507, 6.38, 16.508], [4.914, 6.403, 24.186], [8.41, 5.445, 18.236], [6.662, 8.798, 22.177], [10.162, 3.55, 22.179], [6.814, 1.981, 13.898], [6.558, 8.737, 19.939], [4.965, 0.824, 18.8], [6.664, 7.548, 23.761], [1.599, 4.819, 20.546], [-0.193, 4.756, 18.493], [4.909, 3.594, 24.134], [8.41, 3.595, 24.136], [4.894, 4.81, 20.491], [6.663, 0.826, 22.374], [6.511, 4.499, 18.427], [8.416, 6.402, 24.186], [4.913, -0.288, 22.661], [9.38, 7.388, 18.673], [1.642, 2.351, 20.242], [3.163, 3.549, 22.176], [3.196, 3.565, 19.951], [6.573, 3.378, 20.09], [1.412, -0.287, 22.658], [6.962, 6.909, 19.114], [4.913, 4.963, 22.661], [4.912, 8.843, 24.134], [8.412, -0.286, 22.661], [6.663, 3.548, 22.178], [1.946, 3.148, 15.786], [3.016, 8.848, 20.081], [1.411, 8.844, 24.132], [10.085, 9.851, 18.301], [8.428, 4.445, 20.408], [3.163, 8.798, 22.176], [10.163, 2.299, 23.762], [5.152, 5.986, 18.68], [1.412, 4.963, 22.661], [1.412, 6.403, 24.186], [6.288, 9.834, 18.294], [4.218, 1.664, 14.686], [10.027, 2.897, 14.463], [0.849, 7.628, 12.542], [6.819, 8.33, 16.069], [6.177, 0.187, 15.444], [8.43, -0.102, 15.956], [8.225, 4.626, 14.736], [3.101, -0.318, 18.546], [5.003, 2.801, 13.01], [1.51, 7.732, 19.484], [3.096, 2.127, 18.18], [5.08, 7.359, 14.313], [8.865, 1.589, 17.536], [4.94, 10.035, 20.525], [1.412, 6.251, 17.278], [9.216, 0.484, 13.286], [0.652, 9.418, 13.543], [4.717, 6.744, 16.863], [4.446, 9.277, 15.887], [1.916, 9.953, 15.67]]}, "run_times": ["melt and quench of 2 cells with the learned potential PET-MAD, 64 runs (164 atoms): 2,105 to 6,146 s each on 4 vCPUs (AMD EPYC, Intel Xeon).", "r²SCAN relaxation, 128 runs (164 atoms): 163 to 2,644 s each on 16 vCPUs (AMD EPYC, Intel Xeon).", "HSE06 single point, 4 runs (164 atoms): 470 to 730 s each on 16 vCPUs (AMD EPYC, Intel Xeon)."]}